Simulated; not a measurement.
{"title": "The binding of Si–Ti pairs in Cu", "host": {"structure": "face-centred cubic", "space_group": "Fm-3m (225)", "sites_in_the_supercell": 108, "its_shortest_side_Å": 10.7}, "method": "Plane-wave PAW DFT in VASP 6.6.1, at 0 K and with no zero-point energy, in one periodic supercell of the ideal crystal. The learned potential PET-MAD proposed starts, and r²SCAN relaxed them. PBEsol and RPBE are single points on those structures, scaled to each one's own volume, and might themselves prefer others. All three share r²SCAN's corrections for a denser k-mesh and for elastic images. Relaxations were at a fixed lattice, at 420 eV on a 2×2×2 shifted mesh. The pairs' began shaken, and any symmetry that they nearly ended with was then made exact. The guests' values are from final single points at 500 eV, on a 4×4×4 shifted mesh, with Gaussian smearing of 0.2 eV extrapolated to none. The denser mesh is 6×6×6 shifted, with r²SCAN's density held, so VASP warns of its stress and forces, which aren't used. The potential relaxed 16 placings of the pair, and r²SCAN 3 of those: the nearest few, and the potential's lowest. So a lower form, or a bound one further apart, can have been missed. Alone, Ti was relaxed with spin. No lone moment over 0.15 μB lasted, and the pairs ran without spin. A run with spin began with a few cycles of PBEsol+U, which aren't meant to converge, so that its moments started full. No value has a U.", "definitions": "A binding energy is the total energy of the two lone guests' cells, less that of the pair's cell and the perfect one, so it's positive where they attract. It's corrected for each cell's elastic energy with its periodic images, by point dipoles in an anisotropic continuum, from r²SCAN's stresses and stiffness in all three methods. Each guest is on the site that r²SCAN found lowest for it alone, of those listed as tried, and may shift in a pair. Only the lowest place of each sort is given, and another, such as a second kind of void, can lie within 0.03 eV. The host lacks only the atoms that the guests replace. No further vacancy, antisite or third guest takes part, and nothing precipitates, though any of those may lie far lower. Spins are collinear, with no spin–orbit coupling. A relaxation volume is that by which the free crystal would swell, and a moment is that in the atom's own sphere. A guest's neighbours are the host's atoms up to 0.35 Å beyond its nearest. A lone guest's offset of under 0.1 Å from its site may only be left from a shaken start.", "lab_check": "Pairs of two substitutional guests narrowly missed one of our marks against measurements. For five first-neighbour pairs of In in Cu and Ag, measured by perturbed angular correlation (tabulated by Baumvol et al., Phys. Rev. B 22, 5115), r²SCAN's mean error is 0.032 eV, or 29% of their mean binding, where the mark was 30%. But its mean error in their differences is 78% of the mean difference, where the mark was 70%. The sign is right in those five, and in five of six others of In in Ag (measured by Sternik and Królas). The sixth, In–Mn, attracts in the lab, while r²SCAN finds next to no binding. No other host, and no non-metal guest, was checked.", "known_errors": "The cell's size is probably the largest error. Going from 108 to 256 atoms moved r²SCAN's binding energy of the closest pair by 0.004 eV (2%) for Al–Al in Cu and 0.005 (10%) for Cu–Cu in Al, but by 0.08 (48%) for Ti–O in Al, whose greatest fell by 0.06 (60%). So one of under about 0.1 eV may be the cell's, even where the methods agree. Relaxing at the coarser settings can leave 0.02 eV, which is 20% of a weak binding of 0.1 eV. In five cases, denser meshes moved r²SCAN's by up to 0.024 eV (at most 14% of a case's largest), and the other two methods', with the shared correction, by up to 0.04 (at most 42%). In two, a higher cutoff with harder datasets moved them by up to 0.008 eV (5%). Those tests moved a lone guest's relaxation volume by up to 1.3 Å³ (20%). A harder search with the same potential, from another seed, found no lower pair in 6 of 6 cases. All these tests were in Al or Cu, but for one of the self-consistent mesh in Mo. Halving the smearing moves a binding energy by 0.005 eV on average (5% of a weak one), and by up to 0.025. No second code has repeated these values.", "host's_volume_per_atom_Å³": {"r²SCAN": 11.39, "PBEsol": 11.31, "RPBE": 12.41}, "lone_guests_in_r²SCAN": {"Si": {"site": "in place of Cu", "neighbours_Å": "12 Cu at 2.52", "off_its_site_Å": 0.0, "Bader_charge": 0.11, "principal_elastic_dipoles_eV": [0.8, 0.8, 0.8]}, "Ti": {"site": "in place of Cu", "neighbours_Å": "12 Cu at 2.57", "off_its_site_Å": 0.0, "Bader_charge": 1.39, "moment_μB": 0.0, "relaxation_volume_Å³": 5.2, "principal_elastic_dipoles_eV": [5.3, 5.3, 5.3]}}, "pairs": [{"distance_Å": 2.63, "binding_energy_eV": {"r²SCAN": 0.087, "PBEsol": 0.059, "RPBE": 0.137}, "of_which_the_corrections_eV": {"for_images": 0.003, "to_the_densest_mesh": 0.007}, "r²SCAN": {"their_sites'_distance_Å": 2.53, "shared_neighbours": 4, "host's_largest_move_Å": 0.05, "Si": {"neighbours_Å": "1 Cu at 2.44, 4 Cu at 2.50, 2 Cu at 2.51, 4 Cu at 2.59", "off_its_site_Å": 0.08, "Bader_charge": -0.06}, "Ti": {"neighbours_Å": "1 Cu at 2.55, 4 Cu at 2.56, 6 Cu at 2.58", "off_its_site_Å": 0.02, "Bader_charge": 1.37}}}, {"distance_Å": 3.57, "binding_energy_eV": {"r²SCAN": -0.016, "PBEsol": -0.026, "RPBE": 0.0}, "of_which_the_corrections_eV": {"for_images": 0.001, "to_the_densest_mesh": 0.008}, "r²SCAN": {"their_sites'_distance_Å": 3.57, "shared_neighbours": 4, "host's_largest_move_Å": 0.05, "Si": {"neighbours_Å": "4 Cu at 2.51, 8 Cu at 2.53", "off_its_site_Å": 0.01, "Bader_charge": 0.11}, "Ti": {"neighbours_Å": "8 Cu at 2.57, 4 Cu at 2.58", "off_its_site_Å": 0.01, "Bader_charge": 1.38}}}, {"distance_Å": 4.43, "binding_energy_eV": {"r²SCAN": 0.005, "PBEsol": 0.001, "RPBE": 0.026}, "of_which_the_corrections_eV": {"for_images": 0.002, "to_the_densest_mesh": 0.0}, "r²SCAN": {"their_sites'_distance_Å": 4.37, "shared_neighbours": 2, "host's_largest_move_Å": 0.05, "Si": {"neighbours_Å": "3 Cu at 2.50, 2 Cu at 2.51, 4 Cu at 2.52, 3 Cu at 2.53", "off_its_site_Å": 0.03, "Bader_charge": 0.11}, "Ti": {"neighbours_Å": "3 Cu at 2.56, 6 Cu at 2.57, 1 Cu at 2.58, 2 Cu at 2.59", "off_its_site_Å": 0.03, "Bader_charge": 1.39}}}], "greatest_binding_energy_of_these_eV": {"r²SCAN": 0.087, "PBEsol": 0.059, "RPBE": 0.137}, "the_methods'_agreement": {"the_closest_form": "attracts in r²SCAN, PBEsol and RPBE", "each_method's_lowest_form": "attracts in r²SCAN, PBEsol and RPBE", "methods_that_prefer_another_form_than_r²SCAN's_by_over_0.02_eV": "none"}, "pairing_constant": {"about": "The number of pairs over the product of the lone guests' numbers, all three counted per host atom, in a dilute solution at equilibrium. It's summed over the listed forms that bind, each by its number of orientations, and has no vibrational or magnetic entropy, so it's good only to an order of magnitude at best. It's less sure where a lone guest rattles on its site, as F does in Cu, whose 24 orientations could as well count as one. The guests may not move fast enough to reach it.", "log10_at_100_°C": {"r²SCAN": 2.3, "PBEsol": 2.0, "RPBE": 3.0}, "log10_at_400_°C": {"r²SCAN": 1.9, "PBEsol": 1.8, "RPBE": 2.2}}, "atoms_near_r²SCAN's_lowest_pair_Å": "Si 0.00 0.00 0.00; Ti 1.86 -1.86 0.00; Cu -1.72 1.72 0.00; Cu -1.74 -0.05 1.80; Cu 0.05 1.74 1.80; Cu -1.74 -0.05 -1.80; Cu 0.05 1.74 -1.80; Cu 1.83 1.71 0.00; Cu -1.71 -1.83 0.00; Cu 3.67 -3.67 0.00; Cu 1.84 -3.66 1.82; Cu 1.84 -3.66 -1.82; Cu 3.66 -1.84 1.82; Cu 3.66 -1.84 -1.82; Cu 3.68 -0.03 0.00; Cu 0.03 -3.68 0.00; Cu 1.84 -0.03 1.82; Cu 1.84 -0.03 -1.82; Cu 0.03 -1.84 1.82; Cu 0.03 -1.84 -1.82", "run_times": ["a reference's energy against its size, by r²SCAN in VASP (1 atoms): 138 s on 32 vCPUs (AMD EPYC).", "a reference's energy against its size, by PBEsol in VASP (1 atoms): 50 s on 32 vCPUs (AMD EPYC).", "a reference's energy against its size, by RPBE in VASP (1 atoms): 55 s on 32 vCPUs (AMD EPYC).", "a relaxation by r²SCAN at the quick settings, in VASP, 6 runs (108 atoms): 539 to 2,123 s each on 32 vCPUs (AMD EPYC, Intel Xeon).", "the strained host, for its stiffness, by r²SCAN in VASP, 6 runs (1 atoms): 391 to 592 s each on 32 vCPUs (AMD EPYC).", "tests of the perfect cell for a distortion and a moment, by r²SCAN in VASP (108 atoms): 4,659 s on 32 vCPUs (AMD EPYC).", "a single point by r²SCAN at the final settings, and on a denser mesh with its density held, in VASP, 6 runs (108 atoms): 1,331 to 9,447 s each on 32 vCPUs (AMD EPYC, Intel Xeon).", "a search with the learned potential PET-MAD, 3 runs: 33 to 57 s each on 8 vCPUs (AMD EPYC, Intel Xeon).", "a single point by PBEsol at the final settings, in VASP, 6 runs (108 atoms): 366 to 2,558 s each on 32 vCPUs (AMD EPYC, Intel Xeon).", "a single point by RPBE at the final settings, in VASP, 6 runs (108 atoms): 449 to 2,598 s each on 32 vCPUs (AMD EPYC, Intel Xeon)."]}